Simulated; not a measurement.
{"material": "amorphous SiO₂/largely crystalline HfO₂ with an oxide layer of 75% Na and 25% Mo", "family": "dipole layers between amorphous silica and largely crystalline hafnia", "design": {"dopant": "Na", "codopant": "Mo", "share": 25}, "added_cations_1e14_per_cm2": {"Mo": 1.81, "Na": 5.44}, "method": "Learned potentials made this structure. NEP89 quenched the two films, and PET-MAD relaxed them, and then, with every mass set to 25 u, melted the middle of the stack at 5000 K, held it at 3200 K for 4.5 ps, cooled it to 1400 K in 9 ps and then to 100 K, and relaxed it. r²SCAN at 500 eV (PAW, Γ point, dipole correction) then relaxed it for up to 12 steps, towards 0.12 eV/Å. Atoms tagged 0 stayed where the potentials put them, and those tagged 2 moved as one body. The undoped stacks' and crystalline oxides' values were calculated beforehand in the DFT code, with the same PAW files. A threshold shift is the vacuum step of a blank, which is the same stack with a layer of HfO₂, less this stack's.", "check_against_measurements": "This method missed its check: for six elements, differences between mean shifts were 0.32 V off, where 0.25 was allowed and predicting no change gives 0.44. That supports a large change's direction, and not its size. The other quantities are unchecked. No measured shift was compared for Mo. No measured shift was compared for Na.", "limits": "There is no silicon channel, gate metal or fixed charge, and the layer was put at the interface by hand. The potentials have no explicit long-range electrostatics. PET-MAD's energies favour large dipoles more than r²SCAN's do, so it probably exaggerates differences between layers. The slab's free faces can set its gap. The melt's height is fixed by an assumed volume for each oxide, which the added thickness mostly repeats.", "note": "This is one small glass. Its step scatters from glass to glass by 0.6 to 1.2 V, depending on the layer, so only the mean of many is a prediction. A state's shares are as the DFT code divides it among the atoms, and another division would give other shares.", "zero_of_the_shifts": "The blank only adds HfO₂ to HfO₂, which should shift nothing, yet its vacuum step lies 0.26 ± 0.05 V from that of the stack with no layer, for an unknown cause. So the zero of these shifts is unsure by about that much, and those from the blank were mostly more negative than the measured ones.", "threshold_shift_of_all_cells_V": {"mean": -1.388, "standard_error": 0.07, "cells": 127, "mean_from_the_stack_with_no_layer": -1.122}, "r2SCAN": {"vacuum_step_hafnia_less_silica_eV": -0.557, "slab_gap_eV": 2.655, "highest_filled_state_shares": {"Si": 0.05, "O": 0.94, "Hf": 0.0, "Mo": 0.0, "Na": 0.01}, "lowest_empty_state_shares": {"Si": 0.0, "O": 0.39, "Hf": 0.03, "Mo": 0.56, "Na": 0.01}, "threshold_shift_V": -0.684, "largest_force_left_eV_per_angstrom": 0.09, "dopants": {"Mo": {"effective_coordination_number": 4.09, "oxygen_bond_angstrom": 1.794, "share_of_its_oxygens_on_Si": 0.33, "share_of_its_oxygens_on_Hf": 0.22}, "Na": {"effective_coordination_number": 4.06, "oxygen_bond_angstrom": 2.341, "share_of_its_oxygens_on_Si": 0.58, "share_of_its_oxygens_on_Hf": 0.5}}, "Si_O_Si_bridges": 43, "oxygens_on_one_Si": 10, "O_O_bonds": 0}, "structure_from_the_learned_potentials": {"cell_angstrom": [10.5, 10.5, 29.0], "elements": "Si Si O O O O Si Si O Si Si Si O O Si O O O O O Si Si Si O Si Si O O Si Si O Si O O O O O Si Si O O O O O O O O O O O Si O Si O O O Si O O O Si O O O O O O O O Si Si O O O O O Hf Hf Hf O O O Hf O O O O O Hf O Hf O Hf O O O O Hf O O Hf O Hf Hf Hf O O Hf Hf O Hf O O O O O Hf O O O O O Hf Hf Hf O Hf O Hf O O O O O O Hf O O O O O Hf O Hf Mo Na O Na Na O O Na Na O Mo O O O Na O O", "tags": "11101110100010000010101010011111000100001110011001001010010111100110010111211111121212222121212112221222111211222212111221212112221111222222112111111111111111111", "positions_angstrom": [[1.778, 0.514, 12.279], [8.132, 1.058, 9.292], [2.286, 5.846, 9.76], [2.651, 1.291, 7.347], [2.307, 9.732, 13.093], [8.523, 9.71, 12.326], [1.078, 7.771, 15.159], [8.625, 1.405, 6.237], [3.697, 3.898, 11.351], [2.862, 2.906, 7.277], [1.826, 6.92, 8.63], [10.411, 3.842, 6.188], [10.252, 7.887, 14.188], [6.499, 3.457, 7.51], [7.624, 4.631, 7.555], [4.256, 3.054, 6.356], [7.015, 5.874, 6.731], [8.949, 10.359, 5.815], [2.184, 7.273, 14.039], [7.37, 8.236, 5.689], [9.182, 0.632, 11.98], [3.783, 0.12, 7.384], [2.63, 4.288, 10.142], [3.461, 9.398, 6.353], [7.49, 8.499, 11.941], [7.291, 8.768, 8.895], [8.755, 1.414, 7.88], [5.412, 2.081, 12.387], [6.855, 2.843, 12.598], [7.892, 3.874, 10.324], [8.114, 1.78, 12.546], [9.516, 6.66, 13.385], [2.096, 7.242, 5.484], [6.136, 8.044, 8.005], [7.091, 1.838, 5.751], [9.096, 5.624, 14.559], [9.135, 4.276, 7.1], [0.604, 6.722, 5.971], [6.324, 7.329, 6.542], [3.176, 3.6, 8.736], [0.46, 3.663, 13.294], [0.182, 0.816, 12.567], [7.401, 2.385, 9.836], [7.843, 4.937, 9.118], [9.776, 2.42, 5.605], [7.608, 8.124, 10.326], [1.585, 8.38, 9.335], [1.421, 3.504, 6.77], [3.222, 7.095, 7.807], [7.039, 3.694, 13.938], [3.409, 7.758, 6.329], [8.639, 8.682, 7.936], [3.959, 2.902, 12.657], [4.869, 7.239, 5.82], [3.606, 8.759, 11.097], [10.0, 7.893, 5.706], [8.78, 8.806, 6.288], [1.93, 0.203, 10.664], [7.026, 10.352, 9.143], [6.808, 4.096, 11.509], [0.134, 4.305, 11.899], [2.789, 1.761, 12.66], [9.296, 3.843, 11.065], [5.224, 0.85, 7.16], [3.758, 9.966, 8.845], [10.406, 5.944, 12.205], [1.214, 3.842, 10.746], [0.204, 5.249, 5.351], [0.657, 6.54, 7.588], [2.669, 9.425, 9.973], [5.748, 2.313, 6.638], [9.275, 0.696, 10.359], [3.272, 0.712, 17.785], [1.427, 9.049, 16.075], [7.793, 2.449, 23.644], [0.01, 4.652, 17.728], [4.895, 7.562, 19.585], [1.827, 5.896, 18.044], [1.874, 9.563, 18.008], [5.968, 9.34, 20.033], [8.825, 2.428, 18.984], [2.543, 5.954, 23.638], [9.718, 7.638, 19.394], [10.234, 2.452, 23.587], [3.447, 7.284, 16.811], [7.795, 5.948, 23.639], [2.536, 9.453, 23.641], [10.188, 7.705, 21.63], [8.939, 7.701, 23.217], [5.765, 6.125, 15.29], [6.352, 9.449, 22.116], [8.913, 7.401, 17.512], [8.94, 0.698, 23.219], [0.673, 0.808, 17.89], [7.466, 4.196, 21.827], [3.608, 9.138, 19.092], [3.501, 6.047, 19.265], [3.686, 0.7, 23.217], [4.939, 0.699, 21.632], [7.468, 0.697, 21.831], [9.983, 0.671, 19.542], [4.939, 7.698, 21.63], [3.687, 7.702, 23.214], [3.689, 4.201, 23.218], [9.801, 4.268, 19.602], [0.799, 2.511, 19.953], [5.866, 9.126, 16.187], [1.103, 5.954, 22.111], [4.702, 0.435, 19.456], [0.877, 6.395, 16.094], [6.353, 5.948, 22.116], [7.467, 7.7, 21.829], [4.939, 4.2, 21.634], [10.19, 0.7, 21.631], [1.008, 9.803, 19.947], [10.236, 5.953, 23.584], [6.965, 2.583, 18.06], [6.421, 2.175, 16.091], [6.174, 2.761, 19.943], [2.217, 7.704, 21.822], [2.218, 0.704, 21.825], [3.634, 2.367, 19.727], [6.352, 2.446, 22.117], [5.933, 3.978, 15.581], [1.1, 9.454, 22.112], [7.805, 4.316, 16.704], [2.145, 2.29, 18.424], [10.231, 9.454, 23.586], [1.103, 2.452, 22.114], [2.542, 2.453, 23.642], [8.93, 9.509, 19.363], [5.436, 3.982, 17.701], [5.925, 5.845, 20.077], [4.224, 3.649, 14.09], [4.978, 9.449, 23.584], [8.94, 4.198, 23.214], [4.984, 2.449, 23.59], [4.985, 5.953, 23.59], [7.788, 9.45, 23.649], [2.218, 4.202, 21.827], [1.002, 7.75, 18.439], [4.65, 4.265, 19.522], [10.189, 4.198, 21.628], [9.233, 5.743, 16.552], [5.13, 7.541, 16.247], [5.276, 0.024, 11.038], [4.011, 6.546, 12.467], [4.893, 0.589, 15.999], [9.218, 3.134, 14.517], [2.652, 4.039, 17.724], [0.884, 5.669, 19.91], [6.173, 5.945, 12.882], [7.308, 9.23, 17.897], [6.153, 0.759, 18.212], [3.533, 8.113, 12.969], [5.99, 8.783, 12.3], [5.915, 7.233, 17.849], [8.749, 5.882, 19.688], [2.136, 4.928, 14.265], [4.452, 8.467, 14.401], [8.125, 7.189, 12.705]]}, "structure_after_r2SCAN": {"cell_angstrom": [10.5, 10.5, 29.0], "elements": "Si Si O O O O Si Si O Si Si Si O O Si O O O O O Si Si Si O Si Si O O Si Si O Si O O O O O Si Si O O O O O O O O O O O Si O Si O O O Si O O O Si O O O O O O O O Si Si O O O O O Hf Hf Hf O O O Hf O O O O O Hf O Hf O Hf O O O O Hf O O Hf O Hf Hf Hf O O Hf Hf O Hf O O O O O Hf O O O O O Hf Hf Hf O Hf O Hf O O O O O O Hf O O O O O Hf O Hf Mo Na O Na Na O O Na Na O Mo O O O Na O O", "tags": "11101110100010000010101010011111000100001110011001001010010111100110010111211111121212222121212112221222111211222212111221212112221111222222112111111111111111111", "positions_angstrom": [[1.578, 0.426, 12.21], [8.099, 1.063, 9.274], [2.258, 5.843, 9.753], [2.651, 1.291, 7.347], [1.891, 9.55, 12.973], [8.635, 9.534, 12.265], [0.725, 7.492, 15.116], [8.625, 1.405, 6.237], [3.484, 3.786, 11.336], [2.862, 2.906, 7.277], [1.826, 6.92, 8.63], [10.411, 3.842, 6.188], [9.885, 7.644, 14.198], [6.499, 3.457, 7.51], [7.624, 4.631, 7.555], [4.256, 3.054, 6.356], [7.015, 5.874, 6.731], [8.949, 10.359, 5.815], [1.816, 7.058, 13.965], [7.37, 8.236, 5.689], [9.069, 0.531, 11.928], [3.783, 0.12, 7.384], [2.521, 4.265, 10.097], [3.461, 9.398, 6.353], [7.473, 8.433, 11.894], [7.291, 8.768, 8.895], [8.755, 1.414, 7.88], [5.214, 1.995, 12.261], [6.67, 2.705, 12.516], [7.798, 3.846, 10.318], [7.895, 1.591, 12.442], [9.262, 6.438, 13.292], [2.096, 7.242, 5.484], [6.136, 8.044, 8.005], [7.091, 1.838, 5.751], [8.832, 5.3, 14.369], [9.135, 4.276, 7.1], [0.604, 6.722, 5.971], [6.324, 7.329, 6.542], [3.176, 3.6, 8.736], [0.506, 3.612, 13.162], [0.029, 0.867, 12.538], [7.325, 2.374, 9.78], [7.843, 4.937, 9.118], [9.776, 2.42, 5.605], [7.601, 8.063, 10.282], [1.548, 8.389, 9.286], [1.421, 3.504, 6.77], [3.222, 7.095, 7.807], [6.838, 3.431, 13.912], [3.409, 7.758, 6.329], [8.639, 8.682, 7.936], [3.758, 2.764, 12.594], [4.869, 7.239, 5.82], [3.482, 8.773, 11.101], [10.0, 7.893, 5.706], [8.78, 8.806, 6.288], [1.8, 0.199, 10.588], [7.026, 10.352, 9.143], [6.676, 4.019, 11.481], [0.056, 4.25, 11.802], [2.654, 1.575, 12.66], [9.163, 3.711, 11.126], [5.224, 0.85, 7.16], [3.758, 9.966, 8.845], [10.239, 5.86, 12.107], [1.036, 3.846, 10.544], [0.204, 5.249, 5.351], [0.657, 6.54, 7.588], [2.609, 9.444, 9.933], [5.748, 2.313, 6.638], [9.233, 0.668, 10.324], [2.763, 0.456, 17.66], [1.069, 8.783, 15.99], [7.209, 2.144, 23.487], [-0.414, 4.3, 17.583], [4.415, 7.29, 19.427], [1.326, 5.61, 17.965], [1.381, 9.306, 17.918], [5.446, 9.061, 19.881], [8.285, 2.114, 18.858], [1.959, 5.649, 23.481], [9.225, 7.305, 19.234], [9.65, 2.147, 23.43], [3.127, 6.956, 16.521], [7.211, 5.643, 23.482], [1.952, 9.148, 23.485], [9.604, 7.4, 21.473], [8.355, 7.396, 23.06], [5.538, 5.914, 15.107], [5.768, 9.144, 21.96], [8.511, 7.05, 17.323], [8.356, 0.393, 23.062], [0.154, 0.518, 17.764], [6.882, 3.891, 21.67], [3.115, 8.85, 18.928], [2.987, 5.819, 19.116], [3.102, 0.395, 23.06], [4.355, 0.394, 21.475], [6.884, 0.392, 21.674], [9.44, 0.362, 19.39], [4.355, 7.393, 21.473], [3.103, 7.397, 23.057], [3.105, 3.896, 23.062], [9.256, 3.948, 19.44], [0.244, 2.215, 19.811], [5.467, 8.883, 16.005], [0.519, 5.649, 21.954], [4.2, 0.176, 19.299], [0.53, 6.09, 15.999], [5.769, 5.643, 21.959], [6.883, 7.395, 21.672], [4.355, 3.894, 21.477], [9.606, 0.395, 21.474], [0.472, 9.509, 19.816], [9.652, 5.648, 23.427], [6.438, 2.276, 17.924], [5.9, 1.913, 15.964], [5.582, 2.407, 19.776], [1.633, 7.399, 21.666], [1.634, 0.398, 21.668], [3.068, 2.068, 19.629], [5.768, 2.141, 21.96], [5.609, 3.751, 15.461], [0.516, 9.148, 21.955], [7.417, 4.02, 16.619], [1.623, 2.014, 18.312], [9.647, 9.148, 23.429], [0.519, 2.147, 21.957], [1.958, 2.148, 23.486], [8.435, 9.173, 19.195], [4.994, 3.755, 17.556], [5.37, 5.534, 19.918], [3.985, 3.51, 14.022], [4.394, 9.144, 23.428], [8.356, 3.892, 23.057], [4.4, 2.144, 23.434], [4.401, 5.648, 23.433], [7.204, 9.144, 23.493], [1.634, 3.897, 21.67], [0.536, 7.466, 18.309], [4.088, 3.981, 19.331], [9.605, 3.893, 21.472], [8.841, 5.4, 16.377], [4.824, 7.268, 16.098], [5.181, -0.056, 11.055], [3.635, 6.426, 12.22], [4.389, 0.293, 15.808], [9.157, 2.911, 14.179], [2.262, 3.771, 17.717], [0.309, 5.404, 19.772], [5.852, 5.976, 12.705], [6.851, 8.979, 17.722], [5.646, 0.447, 18.042], [3.083, 7.926, 12.851], [6.033, 8.867, 12.259], [5.524, 6.975, 17.73], [8.209, 5.56, 19.506], [1.986, 4.762, 14.361], [4.158, 8.25, 14.14], [7.917, 7.018, 12.6]]}, "run_times": ["melt and quench of 2 cells with the learned potential PET-MAD, 64 runs (161 atoms): 1,928 to 7,036 s each on 4 vCPUs (AMD EPYC, Intel Xeon).", "r²SCAN relaxation, 127 runs (161 atoms): 103 to 718 s each on 16 vCPUs (AMD EPYC, Intel Xeon).", "HSE06 single point, 4 runs (161 atoms): 745 to 790 s each on 16 vCPUs (AMD EPYC, Intel Xeon)."]}